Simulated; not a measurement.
{"property": "XPS core-level shifts at a defect", "host": "β-Si₃N₄", "formula": "Si3N4", "space_group": "P6_3/m", "defect": "Si on a site of N next to an interstitial O", "symbol": "Si_N–O_i(-1)", "charge": -1, "series": ["Core-level shifts of O in β-Si₃N₄", "Core-level shifts of the host's atoms around an interstitial guest next to Si on a site of N in β-Si₃N₄"], "method": "Every value is calculated by DFT, and not measured, in the plane-wave PAW program VASP 6.6.1. The cell has 168 sites, on a lattice from r²SCAN in our DFT code, with one mean-value k-point, a cutoff of 410 eV and the PAW files N, O and Si_GW. The start is the lowest state of this charge in an earlier search of many sites, shapes and spins, in r²SCAN and HSE06. Its relaxation is in the meta-GGA r²SCAN, as a closed shell. That state's bonds, charges and core levels are used to choose at most three atoms, within 5.5 Å of the defect. On that structure, r²SCAN, the screened hybrid HSE06 and the GGA PBEsol give each one's binding energy as the difference of two total energies (ΔSCF), without and with a whole core hole. Its electron leaves the cell, the valence electrons relax, and the atoms and the other core electrons are held. The hole has no spin, and there is no spin–orbit coupling. Such an energy holds a constant of the PAW file, so only its shift is given, from a reference in the same supercell. Our own code aligns each cell with the perfect one by its far atoms' core levels, and takes out the potential of a charged defect's images, as Kumagai and Oba's point charges (Phys. Rev. B 89, 195205) in the crystal's calculated static permittivity. Bader charges are from critic2, with the smooth valence density summed in the whole density's basins, so they can differ from all-electron ones. The warm-ups start from neutral atoms' density, which in a charged cell draws a harmless warning from VASP's mixer (BRMIX).", "definitions": "A positive shift is to a higher binding energy. It's that between two peaks of one sample, with one Fermi level, in the limit of few defects. A defect that moves the Fermi level also moves all the peaks together, which isn't counted. A charged defect's own potential is counted, with no screening by free carriers or by a nearby defect of the other sign. The initial-state part is from the Kohn–Sham core level in the ground state, and the screening part is the rest, which is negative where the electrons screen the hole better than at the reference. The final state is the one that an SCF with a closed shell reached, and there are no satellites, widths or intensities. Few atoms lie beside a dilute defect, so a shift doesn't show that its peak could be seen. A small v is a vacancy.", "lab_check": "This method missed its lab check, whose mark was a mean miss of 25%. On 36 shifts of a host's atom with one or two known bonds changed, r²SCAN's mean miss was 0.63 eV, or 56% of the measured shifts' mean size (59% in HSE06 and 52% in PBEsol). Of the 34 that were measured at 0.3 eV or more, it gave 33 the right sign and 1 almost no shift, but it gave the smaller shift of Si–H in silicon the wrong sign. All are lines of O, C, Si, Ge or As, so no metal's line was checked, and none was measured at a lone defect in a bulk crystal. They are of the same bond at a surface, at an interface or in a film, where its strain, screening and charge differ. Our shift was too large in 13 of the 14 where our defect was charged (mostly O–H), and too small in 15 of the 22 where it was neutral. On 6 shifts between two forms of a guest, mostly in heavily doped or implanted samples, r²SCAN's mean miss was 2.55 eV (89%), with every sign right. Most of that miss is from two shifts in SiO₂ between forms of opposite charge, which it made about 2.5 times too large.", "known_error": "In our tests in r²SCAN, a cell about twice as large moved 35 shifts at 16 charged defects by a mean 0.02 eV (1.5% of their mean size) and at most 0.08, and 12 shifts at 6 neutral ones by a mean 0.04 eV (6%) and at most 0.15, at a deep defect in silicon. A cutoff of 600 eV with harder PAW files for the light elements moved 20 shifts by a mean 0.01 eV (0.7%). Like atoms' core levels in the perfect cells differ by up to 0.04 eV, and mostly by under 0.01, so a shift of under 0.1 eV means little. Searching 61 defects again, with three times the random moves, found a lower state at 7 of their 183 stable charges (4%).", "notes": ["In our tests on a few gas molecules, the frozen core of this PAW file for Si made Si 2p shifts about 10% larger than all-electron ΔSCF's in PySCF with bonds to F or Cl, and about 20% with bonds to O."], "lines": [{"line": "O 1s", "atom": "O1", "which": "the defect's own O", "neighbours_in_r²SCAN": "2 Si at 1.64 to 1.81 Å", "against": "the line of O_N(+1) in the same crystal", "shift_eV": {"r²SCAN": -4.78, "HSE06": -4.81, "PBEsol": -4.57}, "agreement_between_methods": "The three methods agree on the sign. They span 0.24 eV, or 5% of their mean size.", "parts_in_r²SCAN_eV": {"initial_state": -4.56, "screening": -0.22}, "alignment_and_images_included_in_r²SCAN_eV": -0.73, "reference_sites_in_r²SCAN": [{"neighbours": "3 Si at 1.80 Å", "Bader_charge_e": -1.69}]}, {"line": "Si 2p", "atom": "Si2", "which": "part of the defect itself, on no site of Si's own or sharing one", "neighbours_in_r²SCAN": "1 O at 1.64 Å and 3 Si at 2.13 to 2.14 Å", "against": "the line of Si in the perfect crystal", "shift_eV": {"r²SCAN": -4.17, "HSE06": -4.11, "PBEsol": -3.85}, "agreement_between_methods": "The three methods agree on the sign. They span 0.32 eV, or 8% of their mean size.", "parts_in_r²SCAN_eV": {"initial_state": -3.73, "screening": -0.44}, "alignment_and_images_included_in_r²SCAN_eV": -0.3, "reference_sites_in_r²SCAN": [{"neighbours": "4 N at 1.73 to 1.74 Å", "Bader_charge_e": 3.08}]}, {"line": "N 1s", "atom": "N8", "which": "of the N at and around the defect, the one with the largest initial-state shift, which is on or near a site of its own, 2.5 Å from the nearest part of the defect", "neighbours_in_r²SCAN": "3 Si at 1.68 to 1.81 Å", "against": "the line of N on the same kind of site in the perfect crystal", "shift_eV": {"r²SCAN": -1.2, "HSE06": -1.19, "PBEsol": -1.14}, "shift_from_the_mean_line_of_all_its_sites_eV": {"r²SCAN": -1.1, "HSE06": -1.09, "PBEsol": -1.04}, "agreement_between_methods": "The three methods agree on the sign. They span 0.06 eV, or 5% of their mean size.", "parts_in_r²SCAN_eV": {"initial_state": -1.06, "screening": -0.14}, "alignment_and_images_included_in_r²SCAN_eV": -0.29, "reference_sites_in_r²SCAN": [{"is_this_atom's": true, "share": 0.75, "neighbours": "3 Si at 1.73 to 1.74 Å", "Bader_charge_e": -2.31, "shift_from_the_mean_eV": 0.1}, {"share": 0.25, "neighbours": "3 Si at 1.73 Å", "Bader_charge_e": -2.31, "shift_from_the_mean_eV": -0.3}]}], "structure_in_r²SCAN": {"shape": "One O lies between the sites, with 2 Si at 1.64 to 1.81 Å. One Si lies 0.53 Å from a 3-fold site of N, with 1 O at 1.64 Å and 4 Si at 2.13 to 2.75 Å. Those two atoms are 1.64 Å apart. The site of N that holds Si is of kind 1 of 2, which has 3 Si at 1.73 to 1.74 Å in the perfect crystal.", "largest_force_eV_per_Å": 0.02, "triplet_above_the_closed_shell_at_this_structure_and_k_point_eV": 3.76, "nearest_and_most_shifted_atoms": {"columns": "atom, x, y and z (Å from the defect's middle), and initial-state shift (eV; N 1s, O 1s and Si 2p) from its own site in the perfect crystal, or for one of the defect's own atoms from its reference", "rows": ["O1 0.576 -0.583 0.000 -4.56", "Si2 -0.576 0.583 0.000 -3.73", "Si3 2.162 0.298 0.002 -0.41", "Si4 -2.571 -0.149 0.003 -1.01", "Si5 0.116 1.692 1.696 -1.62", "Si6 0.117 1.693 -1.695 -1.62", "N7 2.861 -1.333 0.002 -0.90", "N8 1.728 1.051 -1.582 -1.06", "N9 1.727 1.049 1.586 -1.06", "N10 -2.362 -0.998 -1.532 -0.42", "N11 -2.364 -0.997 1.539 -0.41", "Si12 2.692 -2.242 -1.445 -0.44", "Si13 2.691 -2.241 1.450 -0.45", "N14 -1.181 -3.091 0.001 -0.36", "N15 -0.792 1.081 -3.055 -0.52", "N16 -0.793 1.080 3.057 -0.51", "N17 3.926 1.060 0.000 -0.96"]}, "references": {"O_N(+1)": "One O lies on a 3-fold site of N, with 3 Si at 1.80 Å. The site of N that holds O is of kind 2 of 2, which has 3 Si at 1.73 Å in the perfect crystal."}, "primitive_cell_Å": ["0.0000 0.0000 -2.9061", "3.8027 -6.5865 0.0000", "-7.6055 0.0000 0.0000"], "supercell_matrix": [[0, 2, 1], [0, 1, -1], [-4, -1, 0]], "nearest_image_Å": 13.2}, "run_times": ["r²SCAN relaxation in VASP, with core levels and a triplet's single point, 2 runs (168 to 169 atoms): 621 to 765 s each on 16 vCPUs (AMD EPYC).", "r²SCAN relaxation of the perfect cell in VASP, with core levels and Bader charges (168 atoms): 447 s on 16 vCPUs (AMD EPYC).", "r²SCAN single point in VASP, and its Bader charges in critic2, 3 runs (168 to 169 atoms): 265 to 279 s each on 16 vCPUs (AMD EPYC).", "r²SCAN single points without a core hole and with each, in VASP, from a semilocal warm-up, 4 runs (168 to 169 atoms): 317 to 740 s each on 16 vCPUs (AMD EPYC).", "HSE06 single point without a core hole, in VASP, from a semilocal warm-up, 3 runs (168 to 169 atoms): 684 to 809 s each on 16 vCPUs (AMD EPYC, Intel Xeon).", "HSE06 single point with a core hole, in VASP, from a semilocal warm-up, 7 runs (168 to 169 atoms): 758 to 1,173 s each on 16 vCPUs (AMD EPYC, Intel Xeon).", "PBEsol single points without a core hole and with each, in VASP, from a semilocal warm-up, 4 runs (168 to 169 atoms): 148 to 309 s each on 16 vCPUs (AMD EPYC, Intel Xeon).", "PBEsol single point without a core hole, in VASP, from a semilocal warm-up (168 atoms): 168 s on 16 vCPUs (AMD EPYC)."]}